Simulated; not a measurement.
{"formula": "Sr4Te3S", "space_group": "P2/c", "property": "vacancy", "of": {"defect": "Sr vacancy", "site": ["Sr", "4g", 0.2687, 0.3846, 0.4962], "charge": 0}, "method": {"name": "r²SCAN+rVV10 supercell, relaxed in a fixed cell", "program": "dft", "known_error": "In 25 pure metals the vacancy's energy was 0.3 eV from the measured one on average and up to 1.1 eV off, and five vacancies other than O's in compounds with a gap were 0.2 to 1.1 eV too low; no alloy or metallic compound was checked, and of magnetic compounds only two oxides, whose O vacancies were 0.3 and 0.9 eV too high."}, "notes": ["It is in a supercell of 64 atoms that repeats every 13.0 Å.", "In the compound the chemical potential of Sr is at most its element's, and wherever it is lower, the vacancy costs less by as much.", "Only the neutral defect was calculated, though in a crystal with a gap a charged one may cost less.", "An element's sites are numbered in the order in which the structure lists them.", "The values leave out spin–orbit coupling.", "The remaining notes are on the crystal's structure and ground state.", "The gap in r²SCAN+rVV10 is typically 20 to 30% too narrow, by our tests.", "With spin–orbit coupling a gap in r²SCAN+rVV10 is usually too narrow, so it needn't be nearer the real one than the gap without."], "structure": {"cell": {"a": 7.985, "b": 9.22, "c": 7.958, "beta": 109.52}, "sites": [["Sr", "4g", 0.2563, 0.1359, 0.0113], ["Sr", "4g", 0.2687, 0.3846, 0.4962], ["Te", "2e", 0, 0.1262, 0.25], ["Te", "2e", 0, 0.6234, 0.25], ["Te", "2f", 0.5, 0.8734, 0.25], ["S", "2f", 0.5, 0.3792, 0.25]], "relaxed_in": "r²SCAN+rVV10", "starting_structure": "a calculated one from the Alexandria database"}, "values": {"formation_energy_with_its_atom_put_in_its_element_eV": 6.45, "element_as": "fcc Sr (space group Fm-3m, ferromagnetic in r²SCAN+rVV10, unlike the real metal; the moments lower that metal by about 8 meV per Sr atom)", "change_of_net_moment_muB": 0.0}, "ground_state": {"method": "r²SCAN+rVV10", "program": "dft", "energy_above_hull_meV_per_atom": 38, "magnetic_order": "none"}, "notes_on_the_results": {"notes": ["Of the sites that DFT relaxed, the cheapest is Sr2. With no atom moved, it would take 6.97 eV in a run without spin, and perhaps far less with spin.", "Relaxing moves the nearest atoms: 2 S by 0.26 Å outwards on average; 4 Te by between 1.02 Å inwards and 0.20 Å outwards. The only distance that shortens by 0.4 Å or more, to under 3.6 Å, is Te–Te, from 4.58 to 2.82 Å.", "The crystal's gap in r²SCAN+rVV10 is 2.07 eV, and the vacancy leaves 2.0 empty states in it, about 1.0 eV above the valence band.", "A learned potential (PET-OMat) gave DFT its first guesses, and found no other low minimum by pushing the atoms around this vacancy. Eight further starting structures for DFT had a new bond between two of the vacancy's anions. One of those gave the lowest form. Also relaxed: Sr2 from its first guess, 0.04 eV higher (its largest move is S's 0.27 Å); Sr1 from its first guess, 0.12 eV higher (its largest move is S's 0.28 Å); Sr1 from a starting structure with bonded anions, 0.17 eV higher (its largest move is Te's 0.97 Å and its shortest new contact is Te–Te at 2.84 Å); Sr1 from a starting structure with bonded anions, 0.27 eV higher; Sr2 from a starting structure with bonded anions, 0.28 eV higher."]}, "run_times": {"this_property": ["The learned potential PET-OMat, relaxations of a supercell with a vacancy (63 atoms, 2 defect positions): 63 s on 16 vCPUs (AMD EPYC).", "r²SCAN+rVV10 relaxation in a fixed cell, 17 runs (4 k-points): from 25 s (63 atoms, 4 steps) to 2.1 min (63 atoms, spin-polarised, 4 steps) on 16 vCPUs, summing to 22 min.", "r²SCAN+rVV10 single point, 26 runs (63 atoms): from 24 s (4 k-points) to 2.1 min (9 k-points, spin-polarised) on 16 vCPUs, summing to 23 min.", "r²SCAN+rVV10 single point, 2 runs (16 atoms): 21 s (16 k-points) and 31 s (36 k-points) on 4 vCPUs (Intel Xeon).", "Together these used 12 vCPU-hours.", "Its runs, timed or not, include those on the perfect crystal, but not any shared ones behind its element's energy."]}}